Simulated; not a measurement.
{"formula": "Sc6Os7Al16", "space_group": "Fm-3m", "property": "electric field gradients and quadrupole couplings", "method": {"name": "r²SCAN", "program": "dft", "known_error": "These runs use's own PAW data, which differ from the ground state's."}, "notes": ["The gradients are for atoms at rest. Vzz is the tensor's principal value of largest size. A coupling is the size of eQVzz/h, for the isotope's tabulated quadrupole moment Q (Stone, IAEA, INDC(NDS)-0833, 2021). A site's number counts its element's sites in the structure's order.", "Spin–orbit coupling is left out, which can move the gradients at and beside Os. In our tests it moved some heavy elements' by next to nothing, and Bi's in Bi₂Se₃ by over half."], "caution": "Some of these results are doubtful; see the notes after them.", "structure": {"cell": {"a": 12.341}, "sites": [["Sc", "24e", 0.2856, 0, 0], ["Os", "4a", 0, 0, 0], ["Os", "24d", 0, 0.25, 0.25], ["Al", "32f", 0.1211, 0.1211, 0.1211], ["Al", "32f", 0.3366, 0.3366, 0.3366]], "relaxed_in": "r²SCAN", "starting_structure": "a calculated one from the Materials Project"}, "values": {"sites": {"Sc": {"Vzz_1e21_V_per_m2": 5.85, "asymmetry": 0.0, "isotope": "45Sc", "quadrupole_coupling_size_MHz": 31.1, "highest_NQR_line_MHz": 6.67}, "Os1": {"Vzz_1e21_V_per_m2": 0.0}, "Os2": {"Vzz_1e21_V_per_m2": 9.49, "asymmetry": 0.34, "Vzz_axis": "along ⟨110⟩", "isotope": "189Os", "quadrupole_coupling_size_MHz": 197, "highest_NQR_line_MHz": 101}, "Al1": {"Vzz_1e21_V_per_m2": 0.12, "asymmetry": 0.0, "isotope": "27Al", "quadrupole_coupling_size_MHz": 0.41, "highest_NQR_line_MHz": 0.123}, "Al2": {"Vzz_1e21_V_per_m2": 4.51, "asymmetry": 0.0, "isotope": "27Al", "quadrupole_coupling_size_MHz": 16.0, "highest_NQR_line_MHz": 4.79}}}, "ground_state": {"method": "r²SCAN", "program": "dft", "energy_above_hull_meV_per_atom": 3, "magnetic_order": "none"}, "notes_on_the_results": {"notes": ["At Os2, a coarser mesh of k-points changes the gradient by 6%.", "By Löwdin's projections in the DFT code, Os2's d orbitals hold 7.35 electrons, and dxy + dx²−y² − (dxz + dyz)/2 − dz² is 0.00, with z along the axis of Vzz. These counts move charge from anions to cations, so they compare only between sites with like neighbours, and to about 0.03 electron. A positive imbalance makes Vzz more positive, but uneven p orbitals, which aren't counted, often outweigh it.", "At Sc, Al1 and Al2, a coarser mesh of k-points may change the gradient by up to a quarter, or by 0.04 × 10²¹ V/m² where it is small.", "We haven't compared a gradient at Os2 with measurement, so the known error doesn't cover it.", "The remaining notes are on the crystal's structure and ground state.", "Spin–orbit coupling takes the ground state's density of states at the Fermi level from 0.44 to 0.55 per eV per atom."]}, "run_times": {"this_property": ["r²SCAN single point with electric field gradients (29 atoms, 6×6×6 k-mesh): 54 s on 4 vCPUs (Intel Xeon).", "r²SCAN single point with electric field gradients on a coarser k-mesh as a check (29 atoms, 5×5×5 k-mesh): 13 s on 4 vCPUs (Intel Xeon).", "r²SCAN single point (29 atoms, 6×6×6 k-mesh): 12 s on 16 vCPUs (AMD EPYC).", "Together these used 7.7 vCPU-minutes."]}}